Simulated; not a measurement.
{"formula": "Sr6P2ON", "space_group": "C2/m", "property": "electric field gradients and quadrupole couplings", "method": {"name": "r²SCAN+rVV10", "program": "dft", "known_error": "In our tests on 74 crystals, 83 quadrupole couplings of various elements lay typically 10% from the measured ones, and within 25% four times in five, though small ones can be far off."}, "notes": ["The gradients are for atoms at rest. Vzz is the tensor's principal value of largest size. A coupling is the size of eQVzz/h, for the isotope's tabulated quadrupole moment Q (Stone, IAEA, INDC(NDS)-0833, 2021). A site's number counts its element's sites in the structure's order."], "caution": "Some of these results are doubtful; see the notes after them.", "structure": {"cell": {"a": 12.19, "b": 7.04, "c": 7.07, "beta": 125.34}, "sites": [["Sr", "4i", 0.2515, 0, 0.3288], ["Sr", "8j", 0.0417, 0.2511, 0.7899], ["P", "4i", 0.2508, 0, 0.7606], ["O", "2a", 0, 0, 0], ["N", "2d", 0, 0.5, 0.5]], "relaxed_in": "r²SCAN+rVV10", "starting_structure": "a calculated one from the Alexandria database"}, "values": {"sites": {"Sr1": {"Vzz_1e21_V_per_m2": -13.2, "asymmetry": 0.2, "isotope": "87Sr", "quadrupole_coupling_size_MHz": 97.5, "highest_NQR_line_MHz": 16.2}, "Sr2": {"Vzz_1e21_V_per_m2": -14.6, "asymmetry": 0.07, "isotope": "87Sr", "quadrupole_coupling_size_MHz": 107, "highest_NQR_line_MHz": 17.9}, "P": {"Vzz_1e21_V_per_m2": -0.84, "asymmetry": 0.45}, "O": {"Vzz_1e21_V_per_m2": 0.39, "asymmetry": 0.85, "isotope": "17O", "quadrupole_coupling_size_MHz": 0.241, "highest_NQR_line_MHz": 0.065}, "N": {"Vzz_1e21_V_per_m2": -0.39, "asymmetry": 0.54, "Vzz_axis": "at 48° to its shortest bond (to Sr)", "isotope": "14N", "quadrupole_coupling_size_MHz": 0.191, "highest_NQR_line_MHz": 0.169}}}, "ground_state": {"method": "r²SCAN+rVV10", "program": "dft", "energy_above_hull_meV_per_atom": 107, "magnetic_order": "none"}, "notes_on_the_results": {"notes": ["By Löwdin's projections, N's p orbital along the axis of Vzz holds 1.43 electrons, and the two across it 1.41 each on average. These counts move charge from anions to cations, so they compare only between sites with like neighbours, and to about 0.03 electron. In our tests an imbalance of under 0.2 electron followed the gradient poorly.", "At Sr1, Sr2, P and O, a coarser mesh of k-points may change the gradient by up to a quarter, or by 0.04 × 10²¹ V/m² where it is small.", "Where the asymmetry is near 1, Vzz's sign and axis say little."]}, "run_times": {"this_property": ["r²SCAN+rVV10 single point with electric field gradients, 2 runs (10 atoms): 22 s (9×9×9 k-mesh) and 23 s (12×12×12 k-mesh) on 16 vCPUs.", "r²SCAN+rVV10 single point (10 atoms, 7×7×7 k-mesh): 9 s on 16 vCPUs (AMD EPYC).", "Together these used 14 vCPU-minutes."]}}